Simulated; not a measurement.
{"formula": "Cd2MnSe3", "space_group": "Cc", "property": "magnetic ordering temperature, exchange couplings and magnons", "method": {"name": "r²SCAN linear response, with a classical Monte Carlo", "program": "The DFT code and UppASD 6.0.2", "known_error": "On insulators it came within a fifth of the measured ordering temperature for 10 of 16 in our first test, but within a quarter for only 3 of 11 in a second, where it gave 0.5 to 5 times the measured one."}, "notes": ["These values belong to the calculated collinear order, which may well not be the real one, and another order would have others.", "The spins are turned slightly, with all the electrons free to relax, and the energy is mapped on E = −Σ J e·e over pairs of unit vectors, so a positive J favours parallel spins.", "The response is on a k-mesh of 32 points, with 252 empty bands and a smearing of 0.05 eV.", "The model leaves out anisotropy, which can hold a collinear order against a small gain.", "The Curie–Weiss temperature is much rougher than an ordering temperature, and can have the wrong sign where couplings compete.", "A coupling's neighbours are the number of such pairs that an atom of its first site has, on average.", "With the same couplings, quantum spins S would have mean-field and Curie–Weiss temperatures (S + 1)/S times as large as these classical ones.", "For Cr, Mn, Fe and Ni, r²SCAN's couplings are about 1.1 to 1.7 times too strong (judging by Alaei et al., arXiv:2504.15764). Classical spins order too low, which partly hides that in the temperature.", "The remaining notes are on the crystal's structure and ground state.", "Without a U, the gap in r²SCAN+rVV10 of a compound with moments on an open d shell can be several times too narrow.", "r²SCAN+rVV10 can choose the wrong magnetic order, or give one to a crystal that really has none."], "caution": "Some of these results are doubtful; see the notes after them.", "values": {"neel_temperature_K": 32, "mean_field_temperature_K": 140, "curie_weiss_temperature_K": -155, "model_keeps_the_order": false, "magnon_bandwidth_meV": null, "mean_spins_with_what_they_induce_μB": {"Mn": 4.93}, "chief_couplings": [{"pair": "Mn–Mn", "distance_Å": 4.21, "neighbours": 2, "spins": "opposed", "J_meV": -17.2}, {"pair": "Mn–Mn", "distance_Å": 7.35, "neighbours": 10, "spins": "40% opposed", "J_meV": {"from": -0.42, "to": 0.0}}, {"pair": "Mn–Mn", "distance_Å": 8.5, "neighbours": 2, "spins": "opposed", "J_meV": -1.0}]}, "structure": {"cell": {"a": 7.36, "b": 12.747, "c": 7.345, "beta": 109.38}, "sites": [["Cd", "4a", 0, 0.0838, 0], ["Cd", "4a", 0.0013, 0.2526, 0.4999], ["Mn", "4a", 0.0018, 0.4192, 0.0018], ["Se", "4a", 0.119, 0.4231, 0.3657], ["Se", "4a", 0.1217, 0.2572, 0.8806], ["Se", "4a", 0.1383, 0.0841, 0.381]], "relaxed_in": "r²SCAN+rVV10", "starting_structure": "a calculated one from the Alexandria database"}, "ground_state": {"method": "r²SCAN+rVV10", "program": "dft", "energy_above_hull_meV_per_atom": 12, "magnetic_order": "antiferromagnetic"}, "notes_on_the_results": {"notes": ["In this calculation it is an insulator.", "All of one atom's couplings add up to: Mn +36.3 meV. In such a sum each counts as positive where it favours this order. The model fades them out between 7 and 14 Å, and each sum is of the faded ones, though the chief couplings are given whole. In the model, parallel spins lie 38 meV per spin above this order, with the structure held.", "Cooled in UppASD, the model ends in a spiral or canted state, 0.03 meV per spin below this order. That gain is 0.1% of the cooled state's energy. In that state the Mn–Mn pairs at 7.35 Å that are opposed in this order have a mean cosine of −0.50, and the Mn–Mn pairs at 7.35 Å that are parallel in this order have a mean cosine of +0.62.", "In a classical Monte Carlo (UppASD) the cooled state orders at 32 K, against 140 K in mean field. That state isn't the collinear order that was calculated, but is nearly level with it and has no net moment either, so its temperatures are taken for the crystal's. In one direction its order has next to no stiffness, since its layers or chains are hardly coupled or since couplings cancel, and a lone layer or chain of such spins never quite orders. So the Monte Carlo's figure is only an estimate: the temperature at which the order spreads across the finite sample that was simulated, or across one of its layers. Whether and where the real crystal orders would depend on its anisotropy and on quantum fluctuations, which are left out."]}, "run_times": {"this_property": ["r²SCAN single point (24 atoms, 30 k-points, spin-polarised, light settings): 27 s on 16 vCPUs (Intel Xeon).", "r²SCAN single point with exchange couplings (24 atoms, 32 k-points, spin-polarised): 12 min on 32 vCPUs (Intel Xeon).", "UppASD, classical Heisenberg Monte Carlo temperature scan with the model's ground state and spin waves (4 spins and 132 couplings per cell, supercells of some thousands of spins): 77 s on 16 vCPUs (AMD EPYC).", "Together these used 6.9 vCPU-hours."]}}